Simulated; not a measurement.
{"formula": "Ag2SiTe3", "space_group": "Cc", "property": "piezoelectric response", "method": {"name": "r²SCAN+rVV10, from the Berry phases and stresses of strained cells, the Born charges and the vibrations at Γ, at 0 K, with the response to a field in r²SCAN", "program": "dft", "known_error": "In our tests of r²SCAN on three crystals like wurtzite, d₃₃ was 2 to 20% from the measured one, and a soft crystal's coefficients, or those whose electrons' and atoms' parts largely cancel, can be much further off."}, "notes": ["The coefficients are the independent ones of one domain, in Voigt's notation, with x along a and y in the plane of a and b. e is for a held strain, and d for a free crystal.", "The values leave out spin–orbit coupling.", "The remaining notes are on the crystal's structure and ground state.", "r²SCAN+rVV10 puts Cu's and Ag's filled d levels too high, so such a compound's gap is typically 0.6 to 1.1 eV too narrow, and can close.", "With spin–orbit coupling a gap in r²SCAN+rVV10 is usually too narrow, so it needn't be nearer the real one than the gap without."], "caution": "Some of these results are doubtful; see the notes after them.", "structure": {"cell": {"a": 7.431, "b": 13.48, "c": 7.399, "beta": 105.87}, "sites": [["Ag", "4a", 0, 0.0958, 0], ["Ag", "4a", 0.0325, 0.2654, 0.5385], ["Si", "4a", 0.0421, 0.42, 0.0421], ["Te", "4a", 0.3884, 0.4161, 0.1143], ["Te", "4a", 0.3988, 0.0695, 0.1777], ["Te", "4a", 0.4135, 0.2321, 0.6507]], "relaxed_in": "r²SCAN+rVV10", "starting_structure": "a guess, made by putting other elements into another crystal's structure, and relaxing or resizing it with learned potentials"}, "values": {"largest_longitudinal_e_C_per_m2": 0.24, "largest_longitudinal_d_pC_per_N": null, "largest_shear_d_pC_per_N": null, "size_of_hydrostatic_d_pC_per_N": null, "largest_longitudinal_g_mV_m_per_N": null, "largest_thickness_coupling_k2_percent": null, "largest_shear_thickness_coupling_k2_percent": null, "largest_clamped_film_e31f_C_per_m2": 0.35, "largest_harvesting_figure_GPa": 1.2, "e_C_per_m2": {"e11": 0.24, "e12": 0.03, "e13": -0.14, "e15": -0.06, "e24": 0.1, "e26": -0.11, "e31": 0.14, "e32": -0.01, "e33": 0.01, "e35": -0.07}, "d_pC_per_N": null, "elastic_constants_GPa": {"C11": 57.2, "C12": 29.3, "C13": 26.1, "C22": 76.0, "C23": 32.0, "C33": 67.2, "C44": 14.0, "C55": 7.7, "C66": 13.8, "C15": 11.5, "C25": -2.5, "C35": 0.5, "C46": -4.4}}, "ground_state": {"method": "r²SCAN+rVV10", "program": "dft", "energy_above_hull_meV_per_atom": 21, "magnetic_order": "none"}, "notes_on_the_results": {"notes": ["The longitudinal e is largest in size along a, at +0.24 C/m². Of that, −0.42 comes from the electrons with the atoms held, and +0.66 from the atoms' shifts.", "The coupling k² of a plate's longitudinal thickness vibration is too unsure to count as a result, since a strain or a vibration is so soft that a small error in its stiffness would change it by more than a quarter. A shear thickness vibration's k² is too unsure to count as a result, since a small error in the forces would change it by more than a quarter.", "In a film that its substrate holds in the plane, the transverse coefficient e₃₁,f, which is the charge on its faces for a stretch in the plane, is up to 0.35 C/m² in size, with the film's normal along (x, y, z) = (−1.00, 0.00, 0.06). With that normal, e₃₁,f is +0.35 C/m² for a stretch along (x, y, z) = (0.06, 0.00, 1.00), against +0.22 for one across that. Of the +0.35, +0.13 comes from the electrons with the atoms held, and +0.22 from the atoms' shifts, to which the vibration at 87 cm⁻¹ (66% Ag and 32% Te, by kinetic energy) gives +0.14. The harvesting figure e₃₁,f²/ε is up to 1.2 GPa, with the normal along (x, y, z) = (−1.00, 0.00, 0.07), where the film's relative permittivity is 12.3.", "The strain coefficients d are too unsure to count one by one, since together they would change by more than a quarter with C₁₁, C₂₂, … C₆₆ each 1 GPa stiffer and the vibrations stiffer by their likely error. Most of that change comes from the vibrations, the lowest of which is at 16 cm⁻¹. So stiffened, the largest longitudinal d would be 8.8 pC/N, a plate's largest voltage coefficient g would be 81.0 mV m/N and the largest shear coefficient would be 22.7 pC/N. The hydrostatic coefficient is too unsure to count as a result, since a small error in the forces would change it by more than a quarter.", "Those oversensitive figures came out as follows: the longitudinal k² 0.8%, the shear k² 5.4%, the largest longitudinal d 16.7 pC/N, a plate's largest g 148.9 mV m/N, the largest shear coefficient 44.1 pC/N and the hydrostatic coefficient 7.1 pC/N.", "The lowest vibration at Γ, at 16 cm⁻¹, is too near zero to tell whether the crystal would distort.", "The remaining notes are on the crystal's structure and ground state.", "Another structure of this formula, one built by analogy with a form of Ag₂SiS₃, in space group P2_1/c, lies 6 meV per atom below the crystal."]}, "run_times": {"this_property": ["r²SCAN+rVV10 finite-difference Γ-point phonons with their ground state (12 atoms, 5×5×5 k-mesh): 8.6 min on 16 vCPUs (AMD EPYC).", "r²SCAN DFPT permittivity and Born charges with their ground state (12 atoms, 5×5×5 k-mesh, further k-points of its own for the field's response): 4.7 min on 16 vCPUs (AMD EPYC).", "r²SCAN+rVV10 single point with Berry-phase polarisation, 9 runs (12 atoms, 6×6×6 k-mesh): 1.8 to 3.5 min each on 16 vCPUs (AMD EPYC), summing to 22 min.", "Together these used 9.4 vCPU-hours."]}}